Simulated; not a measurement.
{"formula": "GaAs", "space_group": "F-43m", "property": "the electronic and static permittivities, Born charges and optical vibrations at Γ", "method": {"name": "the dielectric response, starting from the crystal as relaxed in r²SCANh", "program": "our DFT code", "run_in": "r²SCANh", "by_quantity": ["birefringence: r²SCANh, of the electrons alone, at long wavelengths; in size", "refractive index: r²SCANh, of the electrons alone, at long wavelengths"], "in_general": "Perturbation theory gives the electronic permittivity and, except in most magnets, the Born charges. Where it can't take the ground state's functional, another stands in. Harmonic vibrations give the ions' part. Against measurements, r²SCAN's electronic permittivity was typically 5% off (HSE06's 2%), at worst 31% high or 66% low, and the top frequency 3%. Across 120 crystals, r²SCAN's static permittivity was typically 4% off below 20, and 21% above. Our DFT code gives the electrons' response and force constants. A repeat uses VASP. Our own scripts take slopes where runs give only forces or Berry phases, impose symmetry and sum rules, find the modes, and apply Gonze and Lee's formulas.", "caveats": ["Our DFT code calculated the response to a field and the vibrations at Γ by perturbation theory in r²SCANh, for the relaxed crystal. The field's k-mesh was a little too coarse. So the response is corrected by two thirds of the change that r²SCAN shows from that mesh to a converged one, since HSE06's electronic permittivity changed by about that share in our tests."]}, "values": {"electronic_permittivity": 10.77, "static_permittivity": 12.7, "refractive_index": 3.281, "birefringence": 0, "lowest_optical_vibration_at_Γ_in_cm⁻¹": 269, "highest_vibration_at_Γ_without_the_longitudinal_shift_in_cm⁻¹": 269, "highest_vibration_at_Γ_with_the_longitudinal_shift_in_cm⁻¹": 292}, "structure": {"cell": {"a": 5.656}, "sites": [["Ga", "4a", 0, 0, 0], ["As", "4c", 0.25, 0.25, 0.25]], "relaxed_in": "r²SCANh", "starting_structure": "a measured one from the Crystallography Open Database"}, "notes_on_the_results": {"notes": ["Our DFT code calculated the response to a field and the vibrations at Γ by perturbation theory in r²SCANh, for the relaxed crystal. The field's k-mesh was a little too coarse. So the response is corrected by two thirds of the change that r²SCAN shows from that mesh to a converged one, since HSE06's electronic permittivity changed by about that share in our tests. Uncorrected, its mean is 10.51.", "Electronic permittivity ε∞, with the ions held: 10.77. Well below the gap and above the vibrations, the mean gives a refractive index of 3.281.", "Born charges in e, as means over directions: Ga +2.16, As −2.16.", "Static permittivity, with the ions free and the cell held: 12.7. The ions' part comes from the vibration at 269 cm⁻¹, whose kinetic energy is 52% Ga and 48% As.", "Optical vibrations at Γ, without the longitudinal shift, in cm⁻¹: 269* (×3). Those marked * are infrared-active. With the field that a long polar wave brings, the highest frequency in any direction is 292 cm⁻¹."]}, "run_times": {"this_calculation": ["Our DFT code, r²SCANh DFPT Γ-point phonons with their ground state (2 atoms, 8×8×8 k-mesh): 80 s on 16 vCPUs (Intel Xeon).", "Our DFT code, r²SCANh single point (2 atoms, 6×6×6 k-mesh): 5 s on 16 vCPUs (Intel Xeon).", "Our DFT code, r²SCANh DFPT permittivity and Born charges with their ground state, 2 runs (2 atoms): 16 s (6×6×6 k-mesh) and 63 s (9×9×9 k-mesh) on 16 vCPUs (Intel Xeon).", "Our DFT code, r²SCAN DFPT permittivity and Born charges with their ground state, 2 runs (2 atoms): 69 s (9×9×9 k-mesh) and 2.2 min (8×8×8 k-mesh, 10×10×10 non-uniform k-mesh for the field's response in a reduced basis) on 4 vCPUs (Intel Xeon).", "Together these used 57 vCPU-minutes."]}}